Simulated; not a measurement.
{"material": "amorphous Zr₆₄Si₃₆", "family": "amorphous metals", "design": {"base": "Zr", "second": "Si", "second_percent": 36, "third": null, "third_percent": 0, "fourth": null, "fourth_percent": 0}, "nominal_atomic_percent": {"Si": 36.0, "Zr": 64.0}, "method": "One cell of this glass, which learned potentials quenched from the melt and DFT then relaxed. One cell's values scatter about the glass's. So fast a quench leaves more disorder than a real glass has, and the composition may really crystallise or unmix. VASP then calculated the cells in r²SCAN at one k-point, without spin. A cell counts as relaxed if no force is over 0.15 eV/Å. For the moduli, our DFT code relaxed the atoms of this cell further, to a tolerance of 0.01 eV/Å, in r²SCAN at one k-point, at VASP's volume and with spin treated as in VASP. No atom moved by more than 0.03 Å. Our DFT code then relaxed the atoms again under each of six strains, at ±1%. A cell gives no moduli if an atom then moves by over 0.15 Å. One k-point is coarse for a metal, so a finer mesh could move the moduli either way. The moduli are Voigt's averages, an upper bound. Neighbours are counted within the mean of their solid-angle shells, and their means are over the atoms. The mean bond length averages each kind of bond's median. The formation energy is from the elements' crystals and molecules, whose runs had their own cutoff and k-meshes, with no correction.", "check_against_measurements": {"summary": "Against measurements on amorphous metals, this method's mean error, and its root-mean-square error in a change, were: density 3% high and 9% (31 cases); Young's modulus 9% low and 17% (58 cases, and 2 with no value). Over amorphous materials of all sorts, they were 1% high and 2% for 50 bond lengths, and 1% high and 13% for 53 coordination numbers. No formation energy or thermal conductivity was compared. Magnetisations were compared almost only for alloys rich in Fe, Co and Ni. The spins start parallel, so a dilute alloy can keep a moment here and really be no ferromagnet, as Co₄₅Y₅₅ did, with 0.12 T. Moduli for which DFT relaxed the atoms under strain, as here, weren't compared with measurements. In those that were, a learned potential proposed how the atoms shift, which relaxes them less fully, and so gives stiffer values. So this record's method is probably further below measured moduli, on average, than that comparison shows.", "properties": {"density": {"bar": "missed, with an error in a change of 9%, against a bar of 5.5% and 80% for predicting no change", "least_change_taken_as_resolved": "10%"}, "Young's modulus": {"bar": "unchecked", "least_change_taken_as_resolved": "22%"}}}, "atoms_in_the_cell": {"Si": 36, "Zr": 64}, "density_g_per_cm3": 5.779, "youngs_modulus_gpa": 117.065, "mean_coordination": 11.92, "mean_bond_length_angstrom": 3.046, "formation_energy_ev_per_atom": -0.584, "bulk_modulus_gpa": 117.097, "shear_modulus_gpa": 43.898, "failures": [], "structure_from_the_learned_potential": {"cubic_cell_side_angstrom": 12.535, "positions_angstrom": {"Si": [[4.621, 8.303, 0.062], [11.853, 0.771, 2.924], [1.983, 10.415, 9.897], [8.853, 4.486, 9.396], [3.205, 6.808, 3.618], [5.259, 3.752, 0.983], [0.15, 3.849, 7.709], [2.42, 2.041, 4.421], [11.678, 1.423, 7.283], [5.127, 8.129, 8.5], [9.102, 2.196, 0.012], [8.963, 1.034, 7.449], [2.411, 4.046, 12.07], [5.621, 11.641, 11.146], [1.441, 9.63, 2.008], [8.825, 10.111, 9.815], [10.835, 11.284, 10.528], [2.086, 10.514, 4.385], [4.559, 12.107, 1.956], [7.896, 6.136, 3.729], [11.658, 9.629, 5.868], [10.036, 8.445, 7.158], [10.94, 7.526, 11.556], [0.734, 7.347, 11.306], [7.849, 1.767, 3.239], [1.516, 0.232, 12.048], [4.789, 1.032, 7.761], [7.149, 6.352, 11.797], [1.787, 7.411, 7.402], [10.219, 5.725, 2.213], [10.327, 4.94, 4.702], [8.878, 9.838, 2.708], [5.859, 1.337, 10.476], [11.37, 3.049, 12.024], [6.072, 7.069, 6.586], [6.069, 10.736, 5.96]], "Zr": [[11.845, 6.339, 6.669], [4.992, 2.07, 3.188], [6.801, 0.903, 5.803], [10.123, 1.963, 9.787], [6.598, 1.106, 0.842], [4.032, 5.692, 7.754], [6.88, 8.561, 4.243], [4.484, 5.655, 11.591], [8.98, 10.695, 5.341], [2.341, 7.267, 1.002], [5.519, 6.528, 1.905], [5.321, 5.468, 4.651], [11.423, 5.242, 9.779], [12.416, 2.955, 4.995], [3.044, 4.369, 2.393], [7.729, 4.187, 1.826], [4.551, 3.047, 6.038], [3.051, 8.098, 10.099], [2.136, 5.089, 5.697], [6.705, 11.732, 3.492], [1.888, 12.348, 2.324], [0.929, 2.491, 1.378], [9.963, 0.993, 4.878], [9.158, 7.342, 9.639], [10.433, 11.287, 7.812], [6.557, 5.932, 9.169], [3.772, 1.722, 12.514], [10.486, 3.023, 2.31], [2.059, 1.886, 7.339], [9.248, 12.432, 1.892], [0.334, 10.064, 12.069], [8.564, 6.196, 6.536], [0.192, 5.556, 3.355], [7.435, 9.116, 7.593], [0.926, 2.478, 10.425], [0.298, 12.347, 9.244], [7.711, 3.657, 5.04], [8.416, 7.51, 1.325], [8.296, 12.394, 11.295], [7.068, 12.022, 8.62], [1.005, 8.13, 4.464], [1.572, 10.207, 7.187], [0.325, 12.355, 5.426], [1.665, 5.392, 9.5], [4.442, 10.675, 8.355], [9.571, 5.044, 12.097], [3.813, 12.28, 5.297], [3.274, 0.309, 9.877], [6.996, 2.782, 8.277], [11.456, 0.428, 0.045], [6.501, 9.016, 10.714], [6.968, 3.527, 11.322], [3.423, 10.665, 12.351], [4.074, 3.236, 9.584], [11.603, 10.592, 3.076], [9.739, 9.853, 12.506], [0.078, 5.2, 0.295], [3.961, 8.639, 5.937], [4.084, 9.45, 2.775], [10.182, 7.802, 4.256], [9.982, 3.573, 7.089], [12.117, 8.759, 9.2], [6.646, 10.277, 0.985], [11.795, 7.882, 1.566]]}}, "structure_relaxed_by_dft": {"cubic_cell_side_angstrom": 12.532, "positions_angstrom": {"Si": [[4.594, 8.314, 0.108], [11.818, 0.755, 2.879], [1.986, 10.408, 9.892], [8.827, 4.561, 9.349], [3.265, 6.802, 3.673], [5.246, 3.747, 0.983], [0.13, 3.846, 7.719], [2.441, 2.07, 4.409], [11.641, 1.386, 7.28], [5.086, 8.155, 8.484], [9.13, 2.242, 12.51], [8.981, 1.064, 7.449], [2.446, 3.99, 12.07], [5.609, 11.628, 11.042], [1.44, 9.663, 2.052], [8.775, 10.131, 9.85], [10.845, 11.205, 10.512], [2.116, 10.527, 4.385], [4.55, 12.1, 1.984], [7.918, 6.118, 3.694], [11.614, 9.667, 5.755], [10.053, 8.438, 7.141], [10.927, 7.561, 11.572], [0.75, 7.349, 11.343], [7.809, 1.705, 3.231], [1.483, 0.218, 12.047], [4.821, 1.085, 7.797], [7.15, 6.307, 11.86], [1.801, 7.426, 7.451], [10.202, 5.729, 2.212], [10.337, 4.924, 4.701], [8.802, 9.86, 2.725], [5.849, 1.35, 10.425], [11.403, 3.064, 12.047], [6.073, 7.084, 6.588], [6.098, 10.757, 6.032]], "Zr": [[11.867, 6.352, 6.679], [4.983, 2.058, 3.185], [6.799, 0.953, 5.77], [10.143, 2.074, 9.771], [6.606, 1.055, 0.811], [4.036, 5.702, 7.698], [6.885, 8.517, 4.304], [4.477, 5.686, 11.617], [8.978, 10.666, 5.348], [2.328, 7.278, 1.051], [5.557, 6.455, 1.884], [5.396, 5.43, 4.657], [11.411, 5.295, 9.764], [12.385, 2.887, 4.945], [3.033, 4.372, 2.416], [7.762, 4.142, 1.823], [4.583, 3.04, 6.028], [3.078, 8.101, 10.149], [2.117, 5.077, 5.777], [6.692, 11.67, 3.538], [1.862, 12.381, 2.338], [0.922, 2.494, 1.381], [9.947, 0.964, 4.874], [9.132, 7.367, 9.659], [10.417, 11.244, 7.798], [6.485, 5.96, 9.2], [3.794, 1.626, 12.526], [10.476, 3.028, 2.322], [2.08, 1.926, 7.379], [9.217, 12.434, 1.857], [0.353, 10.061, 12.095], [8.566, 6.179, 6.525], [0.162, 5.521, 3.392], [7.449, 9.099, 7.634], [0.934, 2.466, 10.419], [0.282, 12.331, 9.235], [7.824, 3.631, 4.984], [8.423, 7.51, 1.327], [8.287, 12.491, 11.188], [7.075, 12.003, 8.569], [1.007, 8.135, 4.411], [1.536, 10.148, 7.171], [0.241, 12.278, 5.409], [1.689, 5.389, 9.5], [4.383, 10.672, 8.383], [9.621, 5.066, 12.105], [3.804, 12.316, 5.359], [3.257, 0.327, 9.855], [7.017, 2.802, 8.258], [11.406, 0.44, 0.006], [6.455, 8.945, 10.739], [6.98, 3.529, 11.301], [3.429, 10.683, 12.331], [4.067, 3.263, 9.612], [11.523, 10.569, 2.956], [9.692, 9.896, 0.001], [0.118, 5.209, 0.308], [4.006, 8.73, 5.896], [4.085, 9.423, 2.758], [10.186, 7.787, 4.205], [10.008, 3.567, 7.1], [12.193, 8.692, 9.217], [6.569, 10.29, 0.941], [11.862, 7.864, 1.576]]}}, "run_times": ["tight r²SCAN relaxation in our DFT code, 6 runs (100 atoms): 29 to 67 s each on 16 vCPUs (AMD EPYC, Intel Xeon).", "r²SCAN relaxations in our DFT code at a strain of each sign, 28 runs (100 atoms): 32 to 194 s each on 16 vCPUs (AMD EPYC, Intel Xeon)."]}